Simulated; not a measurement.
{"material": "amorphous Al₇₁Na₂₉ oxide", "nominal_atomic_percent": {"Al": 32.13, "Na": 13.12, "O": 54.75}, "how_its_cells_were_made": "The learned potential PET-MAD-S 1.6 cooled 6 melts of about 100 atoms (starting temperature 3100 to 3800 K) at 69 to 84 K/ps, with its pressure corrected to DFT's, to 45% of their starting temperature, and then to 300 K in a few ps. VASP, in r²SCAN+rVV10 without spin, then relaxed each glass's atoms and volume at 0 K. Springs kept the hot anions from pairing. So fast a quench leaves more disorder than a real glass has, and the composition may really crystallise or unmix.", "cell": "Number 1 of 6. One cell's values scatter about the glass's.", "atoms_in_the_cell": {"Al": 33, "Na": 13, "O": 56}, "structure": {"method": "A learned potential's quench, last relaxed in r²SCAN+rVV10 by our DFT code.", "cubic_cell_side_angstrom": 10.796, "positions_angstrom": {"Al": [[7.69, 10.06, 0.63], [4.7, 5.59, 9.14], [3.0, 4.98, 5.96], [6.78, 7.31, 9.62], [3.84, 3.16, 0.37], [7.18, 5.76, 7.16], [10.4, 9.59, 0.22], [4.44, 0.42, 8.12], [9.77, 10.52, 5.89], [4.64, 10.71, 0.54], [0.73, 8.5, 4.7], [3.8, 9.59, 5.31], [5.65, 6.96, 4.45], [3.88, 8.06, 9.96], [0.76, 3.72, 10.62], [9.72, 0.21, 8.97], [9.57, 3.48, 8.37], [0.63, 5.47, 4.68], [9.11, 3.73, 5.8], [7.75, 4.91, 0.06], [6.58, 2.05, 1.65], [1.31, 5.57, 8.1], [1.61, 0.48, 4.23], [8.84, 2.49, 0.12], [2.69, 5.84, 0.93], [3.37, 5.35, 3.25], [4.67, 3.4, 7.73], [8.01, 1.58, 4.12], [10.06, 10.77, 2.61], [5.79, 8.33, 1.5], [2.21, 10.52, 9.63], [1.62, 1.26, 1.27], [10.68, 6.57, 10.55]], "Na": [[1.43, 9.76, 7.24], [6.52, 10.04, 3.8], [6.33, 2.07, 9.66], [4.68, 2.02, 4.79], [2.13, 8.79, 1.93], [1.41, 2.21, 7.07], [6.48, 8.79, 6.85], [9.63, 8.2, 8.02], [3.56, 7.79, 7.23], [9.35, 7.33, 2.19], [10.72, 3.21, 2.98], [9.06, 6.88, 5.26], [7.55, 1.38, 6.92]], "O": [[5.12, 8.57, 4.83], [3.15, 5.62, 7.83], [10.31, 3.1, 0.81], [7.69, 1.13, 0.52], [4.25, 8.76, 0.73], [0.25, 7.01, 3.97], [8.28, 0.04, 4.98], [2.31, 8.63, 5.47], [9.37, 1.48, 3.06], [0.25, 8.05, 0.62], [3.65, 4.44, 1.64], [6.13, 7.22, 2.77], [9.08, 10.56, 7.48], [7.43, 3.53, 1.16], [1.24, 5.51, 6.34], [3.53, 3.38, 6.41], [3.52, 6.37, 10.33], [2.11, 4.61, 4.21], [0.47, 10.27, 9.45], [2.82, 6.74, 2.38], [6.47, 1.55, 3.28], [0.2, 0.23, 1.1], [4.94, 1.85, 0.88], [0.58, 0.53, 5.66], [10.25, 8.81, 5.86], [0.61, 9.87, 3.49], [5.14, 10.72, 9.66], [7.67, 7.16, 8.16], [6.29, 5.74, 10.29], [8.29, 3.75, 9.63], [3.32, 0.18, 4.41], [5.43, 1.84, 7.66], [4.48, 10.02, 6.87], [8.97, 9.62, 1.83], [0.35, 6.77, 8.88], [1.1, 5.35, 0.41], [6.89, 6.54, 5.6], [9.95, 2.65, 6.88], [5.15, 7.49, 8.87], [8.67, 4.8, 7.16], [9.96, 4.59, 4.56], [0.51, 4.07, 8.87], [1.58, 1.65, 2.93], [4.33, 3.76, 9.55], [2.75, 0.86, 8.44], [8.9, 9.91, 10.09], [5.72, 4.88, 7.73], [2.12, 2.66, 0.24], [7.01, 8.36, 0.19], [2.79, 0.1, 0.52], [6.07, 10.15, 1.59], [9.65, 1.86, 9.4], [9.07, 6.05, 0.24], [4.29, 5.75, 4.73], [7.74, 2.87, 5.23], [2.72, 8.94, 9.1]]}}, "density": {"method": "The volume that VASP's r²SCAN+rVV10 gave after the learned potential's quench.", "known_error": "It was 4% from the measured density (root mean square) in 45 oxide glasses and dense films.", "g_per_cm3": 2.75}, "thermal_conductivity": {"method": "Calculated by the harmonic theory of Allen and Feldman, in r²SCAN+rVV10 without spin, by our plane-wave PAW DFT code. That relaxed the cell's atoms again at its volume, to 0.003 eV/Å, and found its force constants by perturbation theory, at 500 eV and Γ. They were interpolated to 4×4×4 wavevectors, with the long-ranged forces of the Born charges. A mode's diffusivity sums its couplings to the others by the heat flux, and we gave that sum's delta function a Gaussian's standard deviation of 1.3 meV, which is four spacings of the lower half of the modes. The modes have Bose–Einstein statistics, and the structure is frozen at every temperature. Anharmonicity, the long free paths of sound waves, any electrons' heat and a film's interfaces are left out.", "known_error": "It usually reads low, and it failed its check on films. For about 55 bulk oxide glasses at room temperature, it gave a median 0.8 of the measured value, and 0.65 to 1.1 for eight in ten. About a quarter of those were measured as diffusivities, which we multiplied by our own heat capacities. For 19 oxide and nitride films the median was 0.8 too, but that range was 0.5 to 1.6, and it predicted the changes between one laboratory's films no better than assuming none. In–Zn and In–Ga–Zn oxides read 0.45 to 0.75, and no oxide of Hf or Zr could be checked. Other temperatures are nearly unchecked, and the cold values can be much lower still, as Si₃N₄'s was at 100 K.", "at_300_k_w_per_m_k": 1.06, "along_x_y_and_z_at_300_k_w_per_m_k": [1.06, 1.03, 1.09], "by_temperature_w_per_m_k": {"100 K": 0.481, "150 K": 0.706, "200 K": 0.865, "250 K": 0.978, "300 K": 1.06, "400 K": 1.16, "500 K": 1.22, "600 K": 1.26}}, "dielectric_response": {"method": "Perturbation theory in r²SCAN+rVV10 by our DFT code, on a shifted 2×2×2 mesh, with the ions' part from the harmonic modes at Γ. One soft mode can dominate that part in a cell.", "known_error": "These weren't themselves checked against measurements. In 356 oxide cells both constants were a median 2% above those of a method in VASP, whose static constant erred by about 25% against measured oxides. That one was 1.6 to 1.8 times too high for five of nine films with much La or Zr, and only 0.4 to 0.6 of the four highest measured constants, those of Nb₂O₅, SrTa₂O₆, LaLuO₃ and a bismuth borate.", "electronic_dielectric_constant": 2.55, "static_dielectric_constant": 7.56, "mean_born_charges_e": {"Al": 2.53, "Na": 1.07, "O": -1.74}}, "run_times": ["r²SCAN+rVV10 relaxation, perturbation theory with a field and Allen–Feldman sums in our DFT code (102 atoms): 525 s on 16 vCPUs (AMD EPYC)."]}